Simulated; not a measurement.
{"formula": "Ca5ZnGa4", "space_group": "P4/mmm", "property": "relaxed structure and formation energy", "method": {"name": "r²SCAN", "program": "dft", "known_error": "On alloys and other crystals with few anions or none in our tests, it missed measured formation enthalpies by 0.05 eV per atom and volumes by 1.5% on average. Its competing phases and elements may have used any of our builds. Put on one zero, their energies agreed within 0.13 meV per atom in nine of ten, but about one magnetic run in fifty ended in another state."}, "notes": ["A learned potential took the relaxation's first steps, and DFT finished it. No distortion of lower symmetry was looked for, except any that an order of spins or orbitals brings, so the crystal may be unstable against one.", "The hull is built from a list of measured and predicted phases of these elements, in the same method. Most of those were relaxed by a learned potential and then loosely by DFT, which in a few left the potential's cell as it was.", "The states at the Fermi level are averaged over about 0.1 eV.", "A label such as Ca1 counts that element's sites, in the structure's order.", "The formation energy is relative to fcc Ca, hcp Zn and α-Ga.", "Our list of phases has no other structure of this formula, so none was compared."], "structure": {"cell": {"a": 3.649, "c": 18.264}, "sites": [["Ca", "1a", 0, 0, 0], ["Ca", "2g", 0, 0, 0.1993], ["Ca", "2g", 0, 0, 0.3991], ["Zn", "1d", 0.5, 0.5, 0.5], ["Ga", "2h", 0.5, 0.5, 0.1], ["Ga", "2h", 0.5, 0.5, 0.299]], "relaxed_in": "r²SCAN", "before_relaxation": {"source": "a calculated one from the Alexandria database", "space_group": "P4/mmm", "cell": {"a": 3.699, "c": 18.108}, "sites": [["Ca", "1a", 0, 0, 0], ["Ca", "2g", 0, 0, 0.1995], ["Ca", "2g", 0, 0, 0.399], ["Zn", "1d", 0.5, 0.5, 0.5], ["Ga", "2h", 0.5, 0.5, 0.1004], ["Ga", "2h", 0.5, 0.5, 0.2983]]}}, "values": {"formation_energy_eV_per_atom": -0.431, "energy_above_hull_meV_per_atom": 60, "cohesive_energy_eV_per_atom": 2.76, "band_gap_eV": 0.0, "states_at_fermi_level_per_eV_per_atom": 0.46, "unenhanced_sommerfeld_coefficient_mJ_per_K2_per_mol_of_atoms": 1.09, "density_g_per_cm3": 3.72, "volume_Å3_per_atom": 24.32, "magnetic_order": "none", "dimensions_of_bonding": 3, "is_polar": false, "nearest_neighbours_Å": {"Ca–Ga": 3.15, "Ca–Zn": 3.17}, "neighbours": {"Ca1": "8 Ga at 3.16 Å and 6 Ca (2 at 3.64 and 4 at 3.65 Å)", "Ca2": "8 Ga (4 at 3.15 and 4 at 3.16 Å) and 6 Ca (1 at 3.64 and 5 at 3.65 Å)", "Ca3": "4 Ga at 3.16 Å, 4 Zn at 3.17 Å and 6 Ca (5 at 3.65 and 1 at 3.69 Å)", "Zn": "8 Ca at 3.17 Å [cube]", "Ga1": "8 Ca (4 at 3.15 and 4 at 3.16 Å)", "Ga2": "8 Ca at 3.16 Å"}, "shortest_distances_of_other_pairs_Å": {"Ga–Ga": 3.64, "Zn–Zn": 3.65, "Zn–Ga": 3.67}, "lowest_mixture_of_other_formulas": [{"formula": "Ca8Ga7", "space_group": "P2_13", "share_of_atoms": 0.833, "formation_energy_eV_per_atom": -0.519, "structure_is_by_analogy": true}, {"formula": "CaZn2", "space_group": "Imma", "share_of_atoms": 0.1, "formation_energy_eV_per_atom": -0.318, "structure_is_from": "the Materials Project"}, {"formula": "Ca2Zn3Ga", "space_group": "Cm", "share_of_atoms": 0.067, "formation_energy_eV_per_atom": -0.406, "structure_is_from": "the Materials Project"}], "energy_above_that_mixture_meV_per_atom": 60}, "notes_on_the_results": {"notes": ["No moments survive from a start with parallel spins."]}, "run_times": {"relaxation_and_ground_state": ["The learned potential PET-MAD, first guess at the structure, which DFT may not use (10 atoms): 11 s on 4 vCPUs (AMD EPYC).", "r²SCAN single point, 4 runs (10 atoms): from 11 s (128 k-points, light settings) to 22 s (50 k-points, spin-polarised) on 4 vCPUs (AMD EPYC), summing to 68 s.", "r²SCAN relaxation, 2 runs (10 atoms, 4 steps): 12 s (162 k-points) and 13 s (392 k-points) on 16 vCPUs (AMD EPYC).", "r²SCAN single point with band energies (10 atoms, 256 k-points, bands at 124 k-points): 11 s on 16 vCPUs (AMD EPYC).", "Together these used 15 vCPU-minutes."]}}